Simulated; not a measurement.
{"formula": "IrSb2", "space_group": "P2_1/c", "property": "relaxed structure and formation energy", "method": {"name": "r²SCAN", "program": "our DFT code", "known_error": "On compounds other than oxides and halides in our tests, it missed measured formation enthalpies by 0.06 eV per atom and volumes by 1.6% on average."}, "notes": ["A learned potential took the relaxation's first steps, and DFT finished it. No distortion of lower symmetry was looked for, except any that an order of spins or orbitals brings, so the crystal may be unstable against one.", "The values with spin–orbit coupling rest on a further run, with no atom moved. All the others leave it out. In our tests on six compounds, our DFT code and VASP differed by 0.01 eV per atom on average in the coupling's effect on the formation energy.", "The hull is built from a list of measured and predicted phases of these elements, in the same method. Most of those were relaxed by a learned potential and then loosely by DFT, which in a few left the potential's cell as it was.", "In our tests the cohesive energies of 22 transition metals missed by 0.4 eV per atom on average, and a compound carries its elements' errors in proportion.", "A label such as Sb1 counts that element's sites, in the structure's order.", "The formation energy is relative to fcc Ir and rhombohedral Sb."], "caution": "Some of these results are doubtful; see the notes after them.", "values": {"formation_energy_eV_per_atom": -0.434, "energy_above_hull_meV_per_atom": 0, "cohesive_energy_eV_per_atom": 4.51, "band_gap_eV": 0.56, "gap_is_direct": false, "least_direct_gap_eV": 0.82, "density_g_per_cm3": 10.78, "volume_Å3_per_atom": 22.37, "magnetic_order": "none", "formation_energy_with_spin_orbit_eV_per_atom": -0.42, "band_gap_with_spin_orbit_eV": 0.6, "least_direct_gap_with_spin_orbit_eV": 0.85, "dimensions_of_bonding": 3, "is_polar": false, "nearest_neighbours_Å": {"Ir–Sb": 2.61}, "neighbours": {"Ir": "6 Sb at 2.61 to 2.70 Å and 1 Ir at 3.17 Å", "Sb1": "3 Ir (1 at 2.61, 1 at 2.62 and 1 at 2.63 Å) and 1 Sb at 2.86 Å", "Sb2": "3 Ir (2 at 2.69 and 1 at 2.70 Å) and 1 Sb at 2.86 Å"}, "lowest_mixture_of_other_formulas": [{"formula": "IrSb3", "space_group": "Im-3", "share_of_atoms": 0.889, "formation_energy_eV_per_atom": -0.403, "structure_is_from": "the Materials Project"}, {"formula": "Ir", "share_of_atoms": 0.111}], "energy_above_that_mixture_meV_per_atom": -76}, "measured": ["The measured band gap is about 0.98 eV, at high temperatures, from electrical measurements, on a polycrystal, taken here to be of the form with space group P2_1/c (Caillat, Journal of Physics and Chemistry of Solids, 1996).", "A measured gap includes the effects of vibrations and of spin–orbit coupling, which usually narrow it, and an optical one is lower again by the exciton's binding. Where the gap is indirect, a value that isn't said to be direct or indirect may be the lowest direct gap.", "Measured: density 10.98 g/cm³ (300 K).", "Measured: density 11.17 g/cm³ (arsenopyrite, 298 K)."], "structure": {"cell": {"a": 6.647, "b": 6.593, "c": 6.746, "beta": 114.76}, "sites": [["Ir", "4e", 0.2286, 0.0007, 0.21], ["Sb", "4e", 0.1554, 0.6372, 0.3225], ["Sb", "4e", 0.3505, 0.1337, 0.6223]], "relaxed_in": "r²SCAN", "before_relaxation": {"source": "a calculated one from the Materials Project", "space_group": "P2_1/c", "cell": {"a": 6.652, "b": 6.592, "c": 6.747, "beta": 114.78}, "sites": [["Ir", "4e", 0.2288, 0.0007, 0.2097], ["Sb", "4e", 0.1549, 0.637, 0.322], ["Sb", "4e", 0.3509, 0.134, 0.622]]}}, "notes_on_the_results": {"notes": ["With a gap as narrow as this crystal's, r²SCAN can put the wrong valley lowest, as it does in Ge.", "An estimate puts this formula's other structure higher. It rests on a stored DFT result in ABINIT's r²SCAN, shifted by a fit to the scale of our DFT code's r²SCAN. Only the shift depends on a structure that a learned potential relaxed. The nearest is in space group Pnnm, and is estimated to lie about 35 meV per atom higher.", "The relaxed crystal is itself among the listed phases, one from the Materials Project, and the Materials Project or the COD lists a sample in its space group.", "No moments survive from a start with parallel spins.", "The band gap is indirect, from a point near k = (0.43, 0, −0.29) to a point near k = (0.04, 0.02, 0.2). The least direct gap lies at a point near k = (0.03, 0, 0.34). Here k is in the reciprocal axes of the conventional cell.", "Without spin–orbit coupling, a narrow gap in r²SCAN of a compound of Sb, Te, Hg or Tl can be too wide as well as too narrow."]}, "run_times": {"relaxation_and_ground_state": ["Our DFT code, r²SCAN single point, 3 runs (12 atoms): from 12 s (48 k-points) to 48 s (32 k-points, spin-polarised) on 4 vCPUs (Intel Xeon), summing to 89 s.", "Our DFT code, r²SCAN single point (12 atoms, 192 k-points): 11 s on 16 vCPUs (Intel Xeon).", "Our DFT code, r²SCAN relaxation (12 atoms, 72 k-points, 6 steps): 25 s on 16 vCPUs (AMD EPYC).", "Our DFT code, r²SCAN single point with band energies, 3 runs (12 atoms, 96 k-points): from 16 s (bands at 97 k-points) to 25 s (bands at 156 k-points) on 16 vCPUs (AMD EPYC), summing to 64 s.", "Our DFT code, r²SCAN single point with band energies (12 atoms, 96 k-points, bands at 6 k-points): 22 s on 4 vCPUs (Intel Xeon).", "Our DFT code, r²SCAN+SOC single point with band energies (12 atoms, 48 k-points, bands at 17 k-points): 1.8 min on 16 vCPUs (AMD EPYC).", "Together these used 62 vCPU-minutes."]}}